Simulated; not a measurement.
{"series": "the band offsets of orthorhombic Hf₀.₅Zr₀.₅O₂(100) on amorphous Al₂O₃ and of stacks of the same bonding, by the share of Zr among Hf and Zr", "what_changes": "the share of Zr among Hf and Zr", "about": "These values are gathered from the members' own records, and the series may have further members that aren't given here. A pair of members is compared in the methods that have both. The methods disagree on it if two put it in opposite orders, each by more than any stated margin, and it's otherwise too close to tell if one is within that margin. Signs are counted likewise. A percentage is null where the mean size is within the margin. Agreement between methods doesn't show that they're right.", "quantities": [{"quantity": "the barrier for holes at interface 1, in eV", "methods_and_checks": ["Plane-wave PAW DFT, with waves that fade out about a cutoff of 510 eV and end at 561, the one k-point (¼, ¼, ¼) and 0.01 eV of Gaussian smearing. The meta-GGA r²SCAN and the screened hybrid HSE06 each relaxed all the atoms, at a fixed lattice. A layer's band edges are calculated apart, in the same functional on a k-mesh, and lined up by the potential at its inner atoms. They are the bulk material's, and lack a thin layer's confinement, though a monolayer's are those of the lone sheet. A crystal's have r²SCAN's shift from spin–orbit coupling, which nothing else has, and a glass's lie in the tails of its bands. Against 36 measured valence offsets at insulators, HSE06 was 0.73 eV off on average (36% of their size), mostly too low. That missed our marks, but beat predicting no change between like cases. Against 21 measured barriers for electrons, counted from either edge of the channel, HSE06 was 0.62 eV off on average (19% of their size). That missed our marks, but beat predicting no change between like cases. Laboratories differ by over 1 eV on several of these pairs, and many samples have an interlayer that these stacks lack."], "members": [{"member": "0% (from orthorhombic HfO₂ into amorphous Al₂O₃)", "HSE06": -0.34, "HISS": -0.34, "TASK": -0.44, "r²SCAN": -0.4}, {"member": "50% (from orthorhombic Hf₀.₅Zr₀.₅O₂ into amorphous Al₂O₃)", "HSE06": -0.33, "HISS": -0.33, "TASK": -0.44, "r²SCAN": -0.42}], "agreement": {"margin": 0.05, "HISS against HSE06": {"on_each_member's_sign": {"agree": 2, "disagree": 0}, "on_each_pair's_order": {"agree": 0, "disagree": 0, "too_close_to_tell": 1}, "mean_difference": 0.0, "mean_absolute_difference_as_percent_of_the_mean_size": 0.0, "mean_absolute_difference_in_changes_between_members_as_percent_of_their_mean_size": null}, "TASK against HSE06": {"on_each_member's_sign": {"agree": 2, "disagree": 0}, "on_each_pair's_order": {"agree": 0, "disagree": 0, "too_close_to_tell": 1}, "mean_difference": -0.105, "mean_absolute_difference_as_percent_of_the_mean_size": 31.3, "mean_absolute_difference_in_changes_between_members_as_percent_of_their_mean_size": null}, "r²SCAN against HSE06": {"on_each_member's_sign": {"agree": 2, "disagree": 0}, "on_each_pair's_order": {"agree": 0, "disagree": 0, "too_close_to_tell": 1}, "mean_difference": -0.075, "mean_absolute_difference_as_percent_of_the_mean_size": 22.4, "mean_absolute_difference_in_changes_between_members_as_percent_of_their_mean_size": null}}}, {"quantity": "the barrier for electrons at interface 1, in eV", "methods_and_checks": ["Plane-wave PAW DFT, with waves that fade out about a cutoff of 510 eV and end at 561, the one k-point (¼, ¼, ¼) and 0.01 eV of Gaussian smearing. The meta-GGA r²SCAN and the screened hybrid HSE06 each relaxed all the atoms, at a fixed lattice. A layer's band edges are calculated apart, in the same functional on a k-mesh, and lined up by the potential at its inner atoms. They are the bulk material's, and lack a thin layer's confinement, though a monolayer's are those of the lone sheet. A crystal's have r²SCAN's shift from spin–orbit coupling, which nothing else has, and a glass's lie in the tails of its bands. Against 36 measured valence offsets at insulators, HSE06 was 0.73 eV off on average (36% of their size), mostly too low. That missed our marks, but beat predicting no change between like cases. Against 21 measured barriers for electrons, counted from either edge of the channel, HSE06 was 0.62 eV off on average (19% of their size). That missed our marks, but beat predicting no change between like cases. Laboratories differ by over 1 eV on several of these pairs, and many samples have an interlayer that these stacks lack."], "members": [{"member": "0% (from orthorhombic HfO₂ into amorphous Al₂O₃)", "note": "This stack's HSE06 barrier for electrons from orthorhombic HfO₂ into amorphous Al₂O₃, as a mean over its interfaces, is 0.45 eV (164%) under the difference of their measured barriers on Si, and has the opposite sign, so which side's band edge is the higher is probably wrong here.", "HSE06": -0.25, "HISS": -0.07, "TASK": 0.75, "r²SCAN": -0.11}, {"member": "50% (from orthorhombic Hf₀.₅Zr₀.₅O₂ into amorphous Al₂O₃)", "HSE06": 0.2, "HISS": 0.39, "TASK": 1.36, "r²SCAN": 0.34}], "agreement": {"margin": 0.05, "HISS against HSE06": {"on_each_member's_sign": {"agree": 2, "disagree": 0}, "on_each_pair's_order": {"agree": 1, "disagree": 0}, "mean_difference": 0.185, "mean_absolute_difference_as_percent_of_the_mean_size": 82.2, "mean_absolute_difference_in_changes_between_members_as_percent_of_their_mean_size": 2.2}, "TASK against HSE06": {"on_each_member's_sign": {"agree": 1, "disagree": 1}, "on_each_pair's_order": {"agree": 1, "disagree": 0}, "mean_difference": 1.08, "mean_absolute_difference_as_percent_of_the_mean_size": 480.0, "mean_absolute_difference_in_changes_between_members_as_percent_of_their_mean_size": 35.6}, "r²SCAN against HSE06": {"on_each_member's_sign": {"agree": 2, "disagree": 0}, "on_each_pair's_order": {"agree": 1, "disagree": 0}, "mean_difference": 0.14, "mean_absolute_difference_as_percent_of_the_mean_size": 62.2, "mean_absolute_difference_in_changes_between_members_as_percent_of_their_mean_size": 0.0}}}, {"quantity": "the barrier for holes at interface 2, in eV", "methods_and_checks": ["Plane-wave PAW DFT, with waves that fade out about a cutoff of 510 eV and end at 561, the one k-point (¼, ¼, ¼) and 0.01 eV of Gaussian smearing. The meta-GGA r²SCAN and the screened hybrid HSE06 each relaxed all the atoms, at a fixed lattice. A layer's band edges are calculated apart, in the same functional on a k-mesh, and lined up by the potential at its inner atoms. They are the bulk material's, and lack a thin layer's confinement, though a monolayer's are those of the lone sheet. A crystal's have r²SCAN's shift from spin–orbit coupling, which nothing else has, and a glass's lie in the tails of its bands. Against 36 measured valence offsets at insulators, HSE06 was 0.73 eV off on average (36% of their size), mostly too low. That missed our marks, but beat predicting no change between like cases. Against 21 measured barriers for electrons, counted from either edge of the channel, HSE06 was 0.62 eV off on average (19% of their size). That missed our marks, but beat predicting no change between like cases. Laboratories differ by over 1 eV on several of these pairs, and many samples have an interlayer that these stacks lack."], "members": [{"member": "0% (from orthorhombic HfO₂ into amorphous Al₂O₃)", "HSE06": -0.49, "HISS": -0.49, "TASK": -0.59, "r²SCAN": -0.54}, {"member": "50% (from orthorhombic Hf₀.₅Zr₀.₅O₂ into amorphous Al₂O₃)", "HSE06": -0.47, "HISS": -0.47, "TASK": -0.56, "r²SCAN": -0.55}], "agreement": {"margin": 0.05, "HISS against HSE06": {"on_each_member's_sign": {"agree": 2, "disagree": 0}, "on_each_pair's_order": {"agree": 0, "disagree": 0, "too_close_to_tell": 1}, "mean_difference": 0.0, "mean_absolute_difference_as_percent_of_the_mean_size": 0.0, "mean_absolute_difference_in_changes_between_members_as_percent_of_their_mean_size": null}, "TASK against HSE06": {"on_each_member's_sign": {"agree": 2, "disagree": 0}, "on_each_pair's_order": {"agree": 0, "disagree": 0, "too_close_to_tell": 1}, "mean_difference": -0.095, "mean_absolute_difference_as_percent_of_the_mean_size": 19.8, "mean_absolute_difference_in_changes_between_members_as_percent_of_their_mean_size": null}, "r²SCAN against HSE06": {"on_each_member's_sign": {"agree": 2, "disagree": 0}, "on_each_pair's_order": {"agree": 0, "disagree": 0, "too_close_to_tell": 1}, "mean_difference": -0.065, "mean_absolute_difference_as_percent_of_the_mean_size": 13.5, "mean_absolute_difference_in_changes_between_members_as_percent_of_their_mean_size": null}}}, {"quantity": "the barrier for electrons at interface 2, in eV", "methods_and_checks": ["Plane-wave PAW DFT, with waves that fade out about a cutoff of 510 eV and end at 561, the one k-point (¼, ¼, ¼) and 0.01 eV of Gaussian smearing. The meta-GGA r²SCAN and the screened hybrid HSE06 each relaxed all the atoms, at a fixed lattice. A layer's band edges are calculated apart, in the same functional on a k-mesh, and lined up by the potential at its inner atoms. They are the bulk material's, and lack a thin layer's confinement, though a monolayer's are those of the lone sheet. A crystal's have r²SCAN's shift from spin–orbit coupling, which nothing else has, and a glass's lie in the tails of its bands. Against 36 measured valence offsets at insulators, HSE06 was 0.73 eV off on average (36% of their size), mostly too low. That missed our marks, but beat predicting no change between like cases. Against 21 measured barriers for electrons, counted from either edge of the channel, HSE06 was 0.62 eV off on average (19% of their size). That missed our marks, but beat predicting no change between like cases. Laboratories differ by over 1 eV on several of these pairs, and many samples have an interlayer that these stacks lack."], "members": [{"member": "0% (from orthorhombic HfO₂ into amorphous Al₂O₃)", "note": "This stack's HSE06 barrier for electrons from orthorhombic HfO₂ into amorphous Al₂O₃, as a mean over its interfaces, is 0.45 eV (164%) under the difference of their measured barriers on Si, and has the opposite sign, so which side's band edge is the higher is probably wrong here.", "HSE06": -0.1, "HISS": 0.09, "TASK": 0.9, "r²SCAN": 0.03}, {"member": "50% (from orthorhombic Hf₀.₅Zr₀.₅O₂ into amorphous Al₂O₃)", "HSE06": 0.35, "HISS": 0.54, "TASK": 1.48, "r²SCAN": 0.47}], "agreement": {"margin": 0.05, "HISS against HSE06": {"on_each_member's_sign": {"agree": 1, "disagree": 1}, "on_each_pair's_order": {"agree": 1, "disagree": 0}, "mean_difference": 0.19, "mean_absolute_difference_as_percent_of_the_mean_size": 84.4, "mean_absolute_difference_in_changes_between_members_as_percent_of_their_mean_size": 0.0}, "TASK against HSE06": {"on_each_member's_sign": {"agree": 1, "disagree": 1}, "on_each_pair's_order": {"agree": 1, "disagree": 0}, "mean_difference": 1.06, "mean_absolute_difference_as_percent_of_the_mean_size": 473.3, "mean_absolute_difference_in_changes_between_members_as_percent_of_their_mean_size": 28.9}, "r²SCAN against HSE06": {"on_each_member's_sign": {"agree": 1, "disagree": 0, "too_close_to_tell": 1}, "on_each_pair's_order": {"agree": 1, "disagree": 0}, "mean_difference": 0.125, "mean_absolute_difference_as_percent_of_the_mean_size": 55.6, "mean_absolute_difference_in_changes_between_members_as_percent_of_their_mean_size": 2.2}}}]}